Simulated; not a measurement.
{"series": "Crystals of M(tmeda)(C8H4F3O2S)2 (tmeda is CN(C)CCN(C)C; C8H4F3O2S is O=C(C=C([O-])C(F)(F)F)c1cccs1)", "what_changes": "the metal M, or the crystal's form", "about": "These values are gathered from the members' own records, and the series may have further members that aren't given here. A pair of members is compared in the methods that have both. The methods disagree on it if two put it in opposite orders, each by more than any stated margin, and it's otherwise too close to tell if one is within that margin. Signs are counted likewise. A percentage is null where the mean size is within the margin. Agreement between methods doesn't show that they're right.", "quantities": [{"quantity": "the static energy of sublimation, in kJ/mol", "methods_and_checks": ["Plane-wave PAW DFT in VASP 6.6.1, at 520 eV, without spin–orbit coupling. rev-vdW-DF2 relaxed the crystal, with its cell and in its starting symmetry unless a mode at Γ proved clearly unstable, and the free molecule. r²SCAN-D4, r²SCAN+rVV10 and, in all but the dearest crystals, PBE0-D4 are single points on those structures. The compound is taken to stay this crystal and to evaporate whole: melting, other crystal forms, the loss of a ligand and decomposition weren't calculated, so a value doesn't show that it can be sublimed. In a check against measurements, rev-vdW-DF2 met our marks for enthalpies and temperatures, but missed our mark for changes between like compounds. They're mostly halides, carbonyls, cyclopentadienyls and β-diketonates, with no amide or alkoxide. Some vibrations, single points and gases' shapes were redone after its first scores. On 69 measured crystals the enthalpy's mean error was 13% in rev-vdW-DF2, 13% in r²SCAN-D4, 19% in r²SCAN+rVV10 and 11% in PBE0-D4, with biases of +8%, +3%, +17% and +3%. Part of that is the measurements', as two of one compound differ by 13% on average, in the 39 that have several. In rev-vdW-DF2 the change between 92 like pairs was off by 14 kJ/mol (81% of its mean size), with the right sign in 40 of the 53 changes of 10 kJ/mol or more. On 29, the kelvins at which a measured pressure is reached were off by 8%, 12%, 8% and 12%, in that order of methods, and the pressures by a mean 1.0, 1.6, 1.0 and 1.7 powers of ten. For the 16 metal-organics, hypothetical packings included, log10 of the calculated pressure over the measured one averaged +1.2, +1.9, +0.1 and +2.4, and 9 M(acac)3's entropies of sublimation were 12 to 20% too high, which r²SCAN+rVV10's high enthalpies offset. Hypothetical packings were off by 24% in 25 enthalpies and 15% in 6 temperatures, in rev-vdW-DF2. The worst temperature, ZrBr4's, was off by -44%."], "members": [{"member": "Ni(tmeda)(C8H4F3O2S)2 in P2_1/c, COD 7006482", "rev-vdW-DF2": 159.1, "r²SCAN-D4": 150.9, "r²SCAN+rVV10": 172.3, "PBE0-D4": 145.4}, {"member": "Zn(tmeda)(C8H4F3O2S)2 in P2_1/c, COD 4310234", "note": "Free Zn(tmeda)(C8H4F3O2S)2 has 1 mode under 15 cm⁻¹ in size. Unless it's only a group's turning, such a mode swings too far in the harmonic model, and each may overstate the pressure two to four times.", "rev-vdW-DF2": 156.8, "r²SCAN-D4": 147.9, "r²SCAN+rVV10": 169.0, "PBE0-D4": 143.2}, {"member": "Cd(tmeda)(C8H4F3O2S)2 in P2_1/c, COD 7100529", "rev-vdW-DF2": 188.3, "r²SCAN-D4": 177.1, "r²SCAN+rVV10": 201.6, "PBE0-D4": 171.1}], "agreement": {"margin": 2.0, "all methods": {"on_each_member's_sign": {"agree": 3, "disagree": 0}, "on_each_pair's_order": {"agree": 3, "disagree": 0}}, "r²SCAN-D4 against rev-vdW-DF2": {"on_each_member's_sign": {"agree": 3, "disagree": 0}, "on_each_pair's_order": {"agree": 3, "disagree": 0}, "mean_difference": -9.43, "mean_absolute_difference_as_percent_of_the_mean_size": 5.6, "mean_absolute_difference_in_changes_between_members_as_percent_of_their_mean_size": 9.5}, "r²SCAN+rVV10 against rev-vdW-DF2": {"on_each_member's_sign": {"agree": 3, "disagree": 0}, "on_each_pair's_order": {"agree": 3, "disagree": 0}, "mean_difference": 12.9, "mean_absolute_difference_as_percent_of_the_mean_size": 7.7, "mean_absolute_difference_in_changes_between_members_as_percent_of_their_mean_size": 3.5}, "PBE0-D4 against rev-vdW-DF2": {"on_each_member's_sign": {"agree": 3, "disagree": 0}, "on_each_pair's_order": {"agree": 3, "disagree": 0}, "mean_difference": -14.8, "mean_absolute_difference_as_percent_of_the_mean_size": 8.8, "mean_absolute_difference_in_changes_between_members_as_percent_of_their_mean_size": 11.4}}}]}